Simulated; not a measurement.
{"film": "amorphous Ga–Zn oxide (Ga:Zn = 5:1)", "defect": "an oxygen vacancy", "method": "Plane-wave PAW DFT in VASP 6.6.1, with the potentials In_d, Ga_d_GW, Zn, O and H, at 450 eV, in a periodic amorphous cell of about 72 metal atoms, made self-consistent at the one k-point (¼, ¼, ¼). Each run begins with a rough one in PBEsol, which in a charged cell gives a BRMIX warning, as it starts from neutral atoms. Every run is a single point at a structure that r²SCAN relaxed in our DFT code, in a cell that a learned potential had quenched. A defect's structure is a minimum from a search about one site. It needn't be the lowest there, nor its charge the stable one. The cell has one defect for about 100 O, and a uniform background cancels any charge. Its O are matched to the perfect film's by the least movement, which also names any vacant site, and a distance from the defect is from the nearest of that site and its H. r²SCAN and LAK are meta-GGAs, and HSE06 is a screened hybrid. A shift is a core electron's binding energy, as XPS sees it, less its element's mean in the perfect cell. An initial-state shift has no hole, and is that of the depth of r²SCAN's 1s level, for the metals too. A shift with the hole comes from the cost in total energy of taking an electron from one atom's O 1s, In 3d, Ga 2p or Zn 2p shell and out of the cell, while the valence electrons relax, without spin, and the atoms and the other core electrons are held. That cost less the 1s level's depth is set against its mean over eight O, or two atoms of that metal, drawn at random from the perfect cell, and the difference is added to the initial-state shift. A defect's cell is aligned with the perfect one on the levels of the half of the atoms that lie furthest from the defect. The atoms described are any hydroxyl's O, the nearest metal to any H on metal and, where electrons are trapped, the nearby metal or pair of metals whose spheres gain most s electrons in r²SCAN. Beside an H, those must also match the metals that hold the electrons in our DFT code. If that leaves no O or no metal, the most changed one is added, which is that within 4 Å whose 1s level the defect moves most, up or down. In, Ga and Zn count as bonded to O within 2.65, 2.35 and 2.5 Å, and to H within 2.45, 2.2 and 2.25, and H to O within 1.3.", "film's_making": "The film is modelled by 8 cubic, periodic and stoichiometric cells of 174 atoms, with no surface and no hydrogen of their own. A learned potential cooled each from a melt, at 10 K/ps from 1,900 to 700 K, at no pressure. r²SCAN relaxed the cells to zero pressure, though a cube keeps a shear stress of about 1 GPa, and aged them: it put a vacancy (neutral, and +2) or a proton at each O, or a hydride beside each metal atom, relaxed, undid that and relaxed again, and kept any form that was over 0.04 eV lower with no O–O or metal–metal bond. A wider search can still find lower ones. A sputtered or ALD film isn't made so, and its structure may differ.", "known_errors": "An initial-state shift can have the wrong sign beside a defect: in our first 450 or so defects, r²SCAN's hole added 0.4 to 1.0 eV at a hydroxyl, and took 0.3 to 1.0 eV from a metal with trapped electrons, 0.2 ± 0.1 from a hydride's metal and 0.1 ± 0.2 from an O beside a vacancy. Beside a charged defect that was alone, with no free carriers, the shifts would be roughly 0.2 eV higher for each positive charge and lower for each negative one, which can be 100% of them, and that isn't added. The few drawn atoms leave the zero of the shifts with a hole unsure by about 0.04 eV, or 8% of a shift of 0.5 eV. In five defects' cells, a cutoff of 600 eV or four k-points moved r²SCAN's shifts by at most 0.01 eV, or 2% of their mean size. Between gases, such shifts were within about 5% of those of PySCF with all electrons, though each metal had only two or three gases. No larger cell was tried, and no second code has repeated a film.", "lab_check": "Against hydroxyls' measured O 1s shifts in eight crystalline hydroxides and oxyhydroxides, r²SCAN's were 14% (0.16 eV) off on average, mostly too small, which passes our bar of 25%. LAK's and HSE06's were 12% off. In amorphous InGaZnO₄, ZnGa₂O₄ and ZnAl₂O₄, seven separations of O 1s from a metal's line, less the same in that metal's own oxide, were 92% (0.23 eV) off in r²SCAN, which misses that bar, though the sources themselves scatter by 0.1 to 0.3 eV. The shifts of metal–metal bonds in GaSe and InSe had the right sign and were 33% too small, but are too few for a test. No shift at a vacancy or a hydride was checked.", "series": "XPS shifts: oxygen vacancies in amorphous Ga–Zn oxide (Ga:Zn = 5:1)", "cell": {"name": "cell 6, site 113", "atoms_with_no_defect": "Ga60 Zn12 O102", "side_Å": 12.78, "film's_density_g/cm³": 5.2}, "charge": "0", "metals_about_the_vacant_site_in_the_perfect_film": "Ga3", "atoms_within_4_Å_of_the_defect_or_described_below,_by_their_numbers_in_this_cell,_xyz_in_Å": "the vacant site: 0.00 0.00 0.00; Ga 54: 0.21 1.41 0.08; Ga 0: -1.55 -0.21 -0.14; Ga 59: 1.35 -1.26 -1.81; O 161: 2.37 -1.10 -0.29; O 152: 2.00 1.76 -0.28; O 86: -0.19 -2.17 -1.59; O 104: -2.07 -1.67 0.89; O 96: 0.45 2.23 1.78; O 79: -0.61 2.68 -1.01; O 155: 1.37 0.42 -2.66; O 142: -2.40 -0.56 -1.78; O 127: -3.10 0.84 0.32; Ga 14: -0.74 -2.89 1.32; O 73: -0.07 -0.43 3.25; Ga 58: 3.20 0.57 0.60; O 83: 1.13 -2.69 1.68; O 98: 2.58 0.09 2.28; Ga 27: -0.05 1.39 3.33; Ga 5: 1.53 -1.41 3.02; Ga 35: 2.76 1.47 -1.97; Ga 24: -1.51 -1.73 -3.00; Zn 69: -0.41 2.53 -2.94", "about_this_form": ["The film doesn't go back once this defect is undone, so its changes include a lasting rearrangement."], "atoms": [{"line": "O 1s of atom 79", "is": "the most changed O within 4 Å", "neighbours_(and_how_many_O_each_metal_has)": "Ga at 1.82 Å (4 O), Ga at 1.86 Å (3 O), Zn at 1.95 Å (3 O)", "from_the_defect_Å": 2.93, "in_the_perfect_film": "Ga at 1.82 Å (4 O), Ga at 1.84 Å (4 O), Zn at 2.00 Å (3 O)", "moved_from_there_Å": 0.13, "initial-state_shift_in_r²SCAN_eV": -0.21, "of_which_the_change_from_the_perfect_film_eV": -0.41, "shift_with_the_hole_eV": {"r²SCAN": -0.18, "LAK": -0.2, "HSE06": -0.2}}, {"line": "Ga 2p of atom 0", "is": "a metal with a share of the trapped electrons", "neighbours": "O at 1.87, 1.88 and 1.93 Å; nearest metal Ga at 2.40 Å", "from_the_defect_Å": 1.57, "in_the_perfect_film": "O at 1.83, 1.83, 1.83 and 1.84 Å; nearest metal Ga at 2.76 Å", "moved_from_there_Å": 0.27, "s_electrons_gained_in_r²SCAN": 0.09, "initial-state_shift_in_r²SCAN_eV": 0.05, "of_which_the_change_from_the_perfect_film_eV": -0.03, "shift_with_the_hole_eV": {"r²SCAN": -0.28, "LAK": -0.32, "HSE06": -0.31}}, {"line": "Ga 2p of atom 54", "is": "a metal with a share of the trapped electrons", "neighbours": "O at 1.86, 1.86 and 1.91 Å; nearest metal Ga at 2.40 Å", "from_the_defect_Å": 1.43, "in_the_perfect_film": "O at 1.81, 1.82, 1.84 and 1.85 Å; nearest metal Ga at 3.00 Å", "moved_from_there_Å": 0.54, "s_electrons_gained_in_r²SCAN": 0.09, "initial-state_shift_in_r²SCAN_eV": 0.11, "of_which_the_change_from_the_perfect_film_eV": -0.02, "shift_with_the_hole_eV": {"r²SCAN": -0.21, "LAK": -0.26, "HSE06": -0.23}}], "other_atoms_within_4_Å": {"columns": "the atom (and its neighbours), its distance from the defect in Å, its initial-state shift in r²SCAN, and the change in that from the perfect film, in eV", "rows": ["Ga 59 (4 O) 2.59 0.05 -0.20", "O 161 (Ga3) 2.63 0.15 0.17", "O 152 (Ga3) 2.68 0.07 0.08", "O 86 (Ga3) 2.70 0.11 0.09", "O 104 (Ga3) 2.81 0.37 -0.15", "O 96 (Ga3) 2.89 0.50 -0.34", "O 155 (Ga3) 3.03 0.30 -0.21", "O 142 (Ga3) 3.04 -0.25 -0.15", "O 127 (Ga3) 3.23 0.00 -0.20", "Ga 14 (4 O) 3.26 0.04 -0.15", "O 73 (Ga2Zn) 3.28 0.30 -0.28", "Ga 58 (5 O, was 6 O) 3.30 -0.03 0.20", "O 83 (Ga3) 3.37 0.60 -0.20", "O 98 (Ga3) 3.44 -0.18 -0.20", "Ga 27 (4 O) 3.61 0.20 -0.20", "Ga 5 (5 O, was 4 O) 3.67 0.13 -0.22", "Ga 35 (4 O) 3.69 0.40 0.00", "Ga 24 (5 O) 3.78 0.15 0.04", "Zn 69 (3 O) 3.90 0.12 -0.09"]}, "initial-state_shifts_in_r²SCAN_of_the_cell's_101_O": {"mean_change_from_the_perfect_film_of_the_12_within_4_Å_eV": -0.15, "greatest_eV": {"here": 1.25, "at_the_same_sites_in_the_perfect_film": 1.24}, "number_over_+0.8_eV": {"here": 3, "at_the_same_sites_in_the_perfect_film": 4}}, "mean_seconds_for_one_hole_on_16_vCPUs,_with_the_last_two_starting_from_r²SCAN's_orbitals": {"the start in PBEsol": 245, "r²SCAN": 282, "LAK": 303, "HSE06": 3024}, "run_times": ["r²SCAN ground state, with core levels and field gradients, in VASP, 2 runs (173 to 174 atoms): 408 to 478 s each on 16 vCPUs (AMD EPYC, Intel Xeon).", "single points with a core hole in r²SCAN, then LAK, then HSE06, in VASP, 3 runs (173 atoms): 3,351 to 4,684 s each on 16 vCPUs (AMD EPYC).", "LAK ground state, with core levels and field gradients, in VASP (173 atoms): 661 s on 16 vCPUs (Intel Xeon).", "HSE06 ground state, with core levels and field gradients, in VASP (173 atoms): 4,396 s on 16 vCPUs (Intel Xeon)."]}